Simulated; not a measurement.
{"formula": "La3NiAlS7", "space_group": "P6_3", "property": "pair of antisites", "of": {"defect": "Al and Ni on each other's sites", "charge": 0}, "method": {"name": "r²SCAN supercell, relaxed in a fixed cell", "program": "dft", "known_error": "It wasn't checked against measurement; in our tests larger cells changed it by up to 0.52 eV, and may change it by more where the two atoms aren't neighbours or leave their sites."}, "notes": ["Two nearby atoms of unlike elements, from among Al, La and Ni, were exchanged in an antiferromagnetic supercell of 72 atoms that repeats every 11.8 Å, and all atoms were relaxed in the fixed cell.", "Only the neutral defect was calculated, though in a crystal with a gap a charged one may cost less.", "The remaining notes are on the crystal's structure and ground state.", "r²SCAN can choose the wrong magnetic order, or give one to a crystal that really has none."], "caution": "The crystal's structure or ground state is in some doubt; see the notes after the results.", "structure": {"cell": {"a": 10.134, "c": 6.13}, "sites": [["La", "6c", 0.1439, 0.3736, 0], ["Ni", "2a", 0, 0, 0.3053], ["Al", "2b", "1/3", "2/3", 0.4229], ["S", "2b", "1/3", "2/3", 0.7846], ["S", "6c", 0.0875, 0.2227, 0.5644], ["S", "6c", 0.0999, 0.579, 0.2793]], "relaxed_in": "r²SCAN", "starting_structure": "a calculated one from the Materials Project"}, "values": {"energy_to_exchange_two_nearby_atoms_eV": 1.29}, "ground_state": {"method": "r²SCAN", "program": "dft", "energy_above_hull_meV_per_atom": 0, "magnetic_order": "antiferromagnetic"}, "notes_on_the_results": {"notes": ["The cheapest pair is Al–Ni (6.30 Å), whose exchange takes 1.29 eV.", "The mean distance to the atoms that were nearest to each site goes from 2.24 to 2.27 Å with Ni on Al's site (4 S) and from 2.50 to 2.45 Å with Al on Ni's site (6 S).", "The exchanged atoms' moments: Ni −1.4 μB, against −1.4 on its own site. Each is counted in a sphere whose size follows the atom's shortest bond, so part of a change can come from that. The crystal's gap in r²SCAN is 1.68 eV, and the swap leaves 1.0 electrons in it, about 0.5 eV above the valence band. Further filled levels lie up to about 0.2 eV above the valence band.", "A learned potential (PET-OMat) gave DFT its first guesses, and found no other low minimum by pushing the atoms around this pair, leaving aside any in which it goes back. Also relaxed: Al–Ni (5.90 Å), 0.01 eV higher. Further pairs were relaxed only with that potential, which puts La–Ni (3.52 Å), La–Ni (3.80 Å) and Al–La (3.68 Å) higher, though it can misrank them.", "The remaining notes are on the crystal's structure and ground state.", "Without a U, the gap in r²SCAN of a compound with moments on an open d shell can be several times too narrow."]}, "run_times": {"this_property": ["The learned potential PET-OMat, relaxations of a supercell with an antisite pair (72 atoms, 5 defect positions): 33 s on 16 vCPUs (Intel Xeon).", "r²SCAN relaxation in a fixed cell, 4 runs (72 atoms, 4 k-points, spin-polarised): from 49 s (2 steps) to 78 s (6 steps) on 16 vCPUs (AMD EPYC), summing to 4.3 min.", "r²SCAN single point, 5 runs (spin-polarised): from 29 s (24 atoms, 81 k-points) to 3.6 min (72 atoms, 3×3×3 k-mesh) on 16 vCPUs (AMD EPYC), summing to 9.2 min.", "r²SCAN single point (24 atoms, 12 k-points, spin-polarised): 28 s on 4 vCPUs (AMD EPYC).", "Together these used 3.8 vCPU-hours.", "Its runs, timed or not, include those on the perfect crystal."]}}